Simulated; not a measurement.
{"formula": "AlTiO3", "space_group": "P1", "property": "orbital make-up of the electronic states", "method": {"name": "r²SCAN+U (U = 1.4 eV on Ti), with Löwdin's projections of the states", "program": "our DFT code", "known_error": "In our tests on eleven compounds of Cr to Ni, VASP's U, which acts on other orbitals than our DFT code's, gave the d states 1 to 9 points more of the valence edge, in one made the lowest empty state another band's, and moved the d states' centre up by up to 0.4 eV and the anion's p down by up to 0.6 in the five where those were compared, while another choice of orbitals often changes a share by 10 to 60% of itself."}, "notes": ["Our DFT code projects the states on free atoms' orbitals, made orthogonal by Löwdin's method, and our own script averages over energy, so counts and shares are approximate.", "A shell's centre is the mean energy of the middle 80% of its filled states, over all its element's atoms, and its marks are the means around their 10% and 90% points. Its count includes its share of the bonds, so a formally empty shell has one too.", "What a shell has below the lowest energy that is counted, as in the 2s bands of N, O and F, is left out, so its count can be short.", "Energies are from the valence-band top, and states are counted down to −12 eV. A shell may have gaps between its marks, so its centre is a mean and needn't be a level. Weight in a distant band can pull a mark far out, and the centre too.", "The U lowers the filled states of the shell that it acts on and raises the empty ones, so these figures depend on its size.", "The shares of the highest filled and the lowest empty state are means over any states that are degenerate with them. Those within 0.3 eV can differ, since a flatter band nearby can outweigh that state.", "The rest of the states lies in shells that aren't named, such as most elements' outer s, or in no orbital, as between the atoms. Most metals' empty p shells aren't projected on, so their neighbours' counts and shares take in part of that weight.", "The remaining notes are on the crystal's structure and ground state.", "The crystal's structure is within 0.1 Å of space group P-1.", "r²SCAN+U can choose the wrong magnetic order, or give one to a crystal that really has none.", "A U can give moments to a compound with one d electron that really has none, as it does the metal SrVO₃, and VO₂, whose ions really pair.", "With a U, an order of the d orbitals can distort a crystal far more than it really does."], "caution": "The crystal's structure or ground state is in some doubt; see the notes after the results.", "values": {"filled_shells": {"Al 3p": {"electrons_per_atom": 0.6, "centre_eV": -6.44, "lower_mark_eV": -7.6, "upper_mark_eV": -4.3}, "Ti 3d": {"electrons_per_atom": 2.1, "centre_eV": -3.38, "lower_mark_eV": -7.3, "upper_mark_eV": -0.1}, "O 2p": {"electrons_per_atom": 5.1, "centre_eV": -5.15, "lower_mark_eV": -7.6, "upper_mark_eV": -3.4}}, "shares_within_0.3_eV_of_the_valence_band_top_percent": {"Ti 3d": 84, "O 2p": 14, "Al 3p": 1, "the rest": 2}, "shares_within_0.3_eV_of_the_conduction_band_bottom_percent": {"Ti 3d": 88, "O 2p": 8, "Al 3p": 1, "the rest": 3}, "shares_of_the_highest_filled_state_percent": {"Ti 3d": 82, "O 2p": 16, "Al 3p": 1, "the rest": 1}, "shares_of_the_lowest_empty_state_percent": {"Ti 3d": 86, "O 2p": 9, "Al 3p": 1, "the rest": 3}}, "structure": {"cell": {"a": 4.926, "b": 4.933, "c": 5.328, "alpha": 63.46, "beta": 63.83, "gamma": 60.21}, "sites": [["Al", "1a", 0, 0, 0], ["Al", "1a", 0.304, 0.3042, 0.0909], ["Ti", "1a", 0.5147, 0.501, 0.4852], ["Ti", "1a", 0.7854, 0.8113, 0.6062], ["O", "1a", 0.1071, 0.706, 0.8117], ["O", "1a", 0.2079, 0.5892, 0.289], ["O", "1a", 0.3817, 0.0915, 0.8099], ["O", "1a", 0.6009, 0.9256, 0.2713], ["O", "1a", 0.7114, 0.376, 0.8074], ["O", "1a", 0.9366, 0.199, 0.2772]], "relaxed_in": "r²SCAN+U (U = 1.4 eV on Ti)", "starting_structure": "a calculated one from the Alexandria database"}, "ground_state": {"method": "r²SCAN+U", "program": "our DFT code", "energy_above_hull_meV_per_atom": 32, "magnetic_order": "antiferromagnetic"}, "notes_on_the_results": {"notes": ["The remaining notes are on the crystal's structure and ground state.", "The crystal's relaxation began in space group R-3 with 10 atoms in the primitive cell, and didn't keep that symmetry.", "The electrons with a U may settle in several states, and this is the lowest that a search found in this cell."]}, "run_times": {"this_property": ["Our DFT code, r²SCAN+U single point with density of states (20 atoms, 100 k-points, 968-point k-mesh for the density of states, spin-polarised): 84 s on 16 vCPUs (AMD EPYC)."]}}